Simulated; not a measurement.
{"material": "amorphous SiO₂/largely crystalline HfO₂ with an oxide layer of 50% Ag and 50% Sr, at 10.9×10¹⁴ cations/cm²", "family": "thinner and thicker dipole layers between amorphous silica and largely crystalline hafnia", "design": {"dopant": "Ag", "codopant": "Sr", "share": 50, "cations": 12}, "added_cations_1e14_per_cm2": {"Ag": 5.44, "Sr": 5.44}, "method": "Learned potentials made this structure. NEP89 quenched the two films, and PET-MAD relaxed them, and then, with every mass set to 25 u, melted the middle of the stack at 5000 K, held it at 3200 K for 4.5 ps, cooled it to 1400 K in 9 ps and then to 100 K, and relaxed it. r²SCAN at 500 eV (PAW, Γ point, dipole correction) then relaxed it for up to 12 steps, towards 0.12 eV/Å. Atoms tagged 0 stayed where the potentials put them, and those tagged 2 moved as one body. The undoped stacks' and crystalline oxides' values were calculated beforehand in the DFT code, with the same PAW files. A threshold shift is the vacuum step of a blank, which is the same stack with a layer of HfO₂, less this stack's. The blank's layer has as many cations as this one. What HSE06 adds to the blank is taken from a blank with eight. No cell was tested for whether bonds still join the silica to the hafnia.", "check_against_measurements": "At this dose the method failed its check. With La, Al and Y, mean shifts from the blank were 0.37 V off, where predicting no shift gives 0.29, though the three came out in the measured order. From the stack with no layer, which wasn't the check's zero, they were 0.20 V off. The measured values were interpolated or scaled from other doses, and the other elements and quantities are unchecked at this one. No measured shift was compared for Ag. Measured with Sr alone, in other stacks: the most negative of five caps of unknown dose (Kirsch et al., Applied Physics Letters, 2008), whose shifts were 0.25 to 0.6 V in size (Sivasubramani et al., VLSI Symposium 2007).", "limits": "There is no silicon channel, gate metal or fixed charge, and the layer was put at the interface by hand. The potentials have no explicit long-range electrostatics. PET-MAD's energies favour large dipoles more than r²SCAN's do, so it probably exaggerates differences between layers. The slab's free faces can set its gap. The melt's height is fixed by an assumed volume for each oxide, which the added thickness mostly repeats.", "note": "This is one small glass. Its step scatters from glass to glass by 0.6 to 1.2 V, depending on the layer, so only the mean of many is a prediction. A state's shares are as the DFT code divides it among the atoms, and another division would give other shares.", "zero_of_the_shifts": "The blank only adds HfO₂ to HfO₂, which should shift nothing, yet its vacuum step lies 0.41 ± 0.05 V from that of the stack with no layer, for an unknown cause. So the zero of these shifts is unsure by about that much, and those from the blank were mostly more negative than the measured ones.", "threshold_shift_of_all_cells_V": {"mean": -1.502, "standard_error": 0.084, "cells": 121, "mean_from_the_stack_with_no_layer": -1.075}, "r2SCAN": {"vacuum_step_hafnia_less_silica_eV": 1.011, "slab_gap_eV": 1.976, "highest_filled_state_shares": {"O": 0.45, "Si": 0.01, "Hf": 0.02, "Sr": 0.0, "Ag": 0.51}, "lowest_empty_state_shares": {"O": 0.44, "Si": 0.06, "Hf": 0.01, "Sr": 0.03, "Ag": 0.45}, "threshold_shift_V": -2.419, "largest_force_left_eV_per_angstrom": 0.279, "dopants": {"Ag": {"effective_coordination_number": 3.25, "oxygen_bond_angstrom": 2.301, "share_of_its_oxygens_on_Si": 0.67, "share_of_its_oxygens_on_Hf": 0.39}, "Sr": {"effective_coordination_number": 4.77, "oxygen_bond_angstrom": 2.465, "share_of_its_oxygens_on_Si": 0.71, "share_of_its_oxygens_on_Hf": 0.33}}, "Si_O_Si_bridges": 42, "oxygens_on_one_Si": 12, "O_O_bonds": 0}, "structure_from_the_learned_potentials": {"cell_angstrom": [10.5, 10.5, 30.0], "elements": "O O Si O O O O O O O Si O O O Si Si O O Si Si O O Si Si O O Si O Si Si O Si Si Si Si Si O Si Si O Si O Si O O O O O Si O O O O O O Si O O O O O O O Si O O Si O O O O O Hf O O Hf O O O O O Hf Hf Hf O Hf O O O O Hf O O O Hf O O Hf Hf O O O O O O O Hf O O O Hf Hf Hf O O O O O O O O Hf O O O Hf Hf Hf O Hf O Hf O O Hf O O O O Hf Hf Hf O O Sr Sr Sr O Ag O Sr Ag Ag Sr O Ag Ag O O Sr O O O O Ag", "tags": "010111010010110100001001011111000111000000000101000011110111110111111000211212212211112222212211112211211212211121122121221121121222211211221221111111111111111111111", "positions_angstrom": [[8.918, 8.432, 8.493], [3.48, 1.804, 15.289], [9.775, 1.052, 7.259], [7.842, 10.228, 10.214], [9.415, 8.269, 11.039], [5.396, 0.4, 11.051], [4.837, 8.443, 8.091], [1.257, 8.952, 12.774], [6.283, 1.078, 8.706], [0.777, 1.049, 6.672], [8.689, 5.202, 13.189], [5.702, 6.305, 5.662], [3.135, 0.182, 12.364], [4.789, 6.63, 10.062], [7.134, 6.383, 6.534], [1.912, 1.696, 15.285], [3.78, 4.45, 5.407], [2.109, 9.531, 5.547], [1.842, 8.138, 6.388], [5.511, 2.351, 8.061], [1.904, 4.105, 12.414], [2.535, 3.349, 7.361], [4.111, 5.93, 6.058], [9.474, 4.261, 10.454], [6.579, 3.515, 7.838], [0.68, 0.507, 11.322], [0.347, 1.556, 10.12], [5.635, 6.275, 12.54], [1.515, 0.022, 12.664], [8.266, 8.666, 10.057], [4.159, 5.885, 7.682], [8.142, 3.76, 7.56], [2.794, 3.078, 8.93], [1.216, 4.447, 13.865], [1.812, 5.065, 11.081], [7.43, 3.521, 15.417], [8.94, 2.442, 6.96], [2.239, 0.499, 6.245], [9.228, 8.556, 6.902], [8.087, 7.658, 6.133], [5.133, 6.892, 8.525], [8.111, 5.044, 6.535], [3.501, 2.99, 6.096], [4.367, 2.756, 9.13], [4.866, 2.257, 6.586], [1.198, 0.797, 14.058], [2.849, 6.98, 5.739], [8.484, 4.904, 11.57], [3.508, 9.333, 8.42], [3.264, 0.193, 7.526], [6.653, 6.576, 8.077], [2.259, 8.384, 7.957], [8.418, 6.667, 13.763], [2.303, 6.517, 11.454], [2.605, 4.377, 9.854], [4.153, 9.978, 11.339], [0.204, 7.961, 6.445], [1.281, 3.195, 14.912], [7.185, 2.263, 10.913], [6.899, 7.874, 10.522], [4.698, 8.566, 11.924], [1.788, 5.708, 14.657], [8.663, 4.085, 9.071], [6.738, 0.891, 10.25], [3.284, 9.617, 9.984], [10.1, 2.801, 10.816], [5.609, 7.291, 11.324], [1.79, 1.937, 9.474], [10.16, 4.648, 13.516], [9.102, 10.183, 6.65], [2.8, 1.732, 5.314], [9.939, 0.973, 8.879], [10.354, 7.805, 24.259], [5.036, 10.08, 20.947], [6.667, 7.112, 19.718], [6.853, 2.558, 24.262], [4.995, 2.5, 20.383], [1.606, 3.851, 24.634], [3.354, 1.082, 22.872], [4.092, 7.816, 19.321], [10.352, 9.057, 22.676], [3.354, 2.556, 24.26], [5.74, 0.824, 19.509], [0.199, 7.528, 19.148], [5.245, 1.014, 17.691], [7.983, 9.112, 17.233], [8.604, 1.412, 24.686], [3.354, 6.333, 22.874], [6.855, 6.332, 22.874], [8.602, 9.101, 24.634], [8.604, 5.22, 23.161], [8.697, 0.431, 17.291], [10.354, 6.335, 22.87], [1.602, 1.41, 24.684], [1.593, 0.75, 18.925], [6.442, 4.532, 18.714], [10.282, 2.297, 19.432], [10.34, 4.065, 20.493], [3.354, 7.806, 24.261], [5.103, 1.41, 24.685], [3.008, 9.93, 18.55], [8.513, 10.378, 21.077], [10.353, 1.084, 22.873], [2.455, 2.529, 19.188], [9.241, 7.609, 17.428], [5.104, 6.66, 24.686], [5.136, 6.142, 18.933], [6.853, 9.056, 22.677], [10.353, 3.807, 22.679], [7.191, 9.739, 19.029], [7.497, 8.524, 20.719], [8.986, 0.7, 19.324], [6.855, 7.805, 24.261], [1.625, 4.72, 21.08], [8.769, 3.762, 16.293], [5.099, 3.851, 24.634], [8.6, 3.852, 24.636], [1.624, 7.785, 20.451], [6.854, 1.083, 22.874], [1.562, 7.479, 17.515], [8.606, 6.66, 24.686], [5.104, 10.47, 23.161], [9.184, 7.709, 20.414], [3.65, 8.861, 15.524], [3.353, 3.806, 22.676], [3.353, 3.797, 20.464], [6.701, 3.772, 20.5], [1.602, 10.47, 23.158], [5.084, 5.046, 21.005], [5.103, 5.22, 23.161], [5.103, 9.1, 24.634], [8.602, 10.471, 23.161], [6.853, 3.805, 22.678], [1.9, 0.15, 20.87], [3.124, 9.036, 20.576], [1.602, 9.101, 24.632], [3.558, 4.861, 18.832], [8.517, 4.664, 21.002], [3.354, 9.055, 22.676], [10.354, 2.556, 24.262], [3.351, 8.209, 17.344], [1.603, 5.221, 23.161], [1.602, 6.66, 24.686], [7.415, 2.005, 19.71], [6.247, 6.576, 15.013], [5.283, 0.223, 15.393], [0.44, 3.83, 17.2], [4.786, 6.75, 17.055], [9.453, 1.28, 15.35], [10.453, 5.406, 19.036], [4.427, 3.225, 17.167], [5.999, 4.191, 11.499], [9.886, 8.076, 13.332], [2.998, 7.478, 13.625], [7.198, 1.922, 15.061], [8.172, 5.624, 17.794], [0.18, 6.973, 15.735], [6.122, 4.273, 15.93], [0.017, 9.899, 18.955], [1.008, 8.061, 10.267], [1.261, 1.405, 16.757], [6.853, 8.862, 15.74], [0.278, 5.253, 10.432], [7.611, 4.236, 13.904], [7.296, 1.89, 12.968]]}, "structure_after_r2SCAN": {"cell_angstrom": [10.5, 10.5, 30.0], "elements": "O O Si O O O O O O O Si O O O Si Si O O Si Si O O Si Si O O Si O Si Si O Si Si Si Si Si O Si Si O Si O Si O O O O O Si O O O O O O Si O O O O O O O Si O O Si O O O O O Hf O O Hf O O O O O Hf Hf Hf O Hf O O O O Hf O O O Hf O O Hf Hf O O O O O O O Hf O O O Hf Hf Hf O O O O O O O O Hf O O O Hf Hf Hf O Hf O Hf O O Hf O O O O Hf Hf Hf O O Sr Sr Sr O Ag O Sr Ag Ag Sr O Ag Ag O O Sr O O O O Ag", "tags": "010111010010110100001001011111000111000000000101000011110111110111111000211212212211112222212211112211211212211121122121221121121222211211221221111111111111111111111", "positions_angstrom": [[8.918, 8.432, 8.493], [3.538, 1.377, 15.152], [9.775, 1.052, 7.259], [7.81, 10.178, 10.187], [9.398, 8.236, 11.049], [5.374, 0.372, 11.032], [4.837, 8.443, 8.091], [1.213, 8.843, 12.7], [6.283, 1.078, 8.706], [0.777, 1.049, 6.672], [8.744, 4.845, 13.256], [5.702, 6.305, 5.662], [3.105, 0.088, 12.349], [4.776, 6.62, 10.051], [7.134, 6.383, 6.534], [1.971, 1.453, 15.208], [3.78, 4.45, 5.407], [2.109, 9.531, 5.547], [1.842, 8.138, 6.388], [5.511, 2.351, 8.061], [1.94, 3.987, 12.333], [2.535, 3.349, 7.361], [4.111, 5.93, 6.058], [9.48, 4.203, 10.462], [6.579, 3.515, 7.838], [0.683, 0.415, 11.254], [0.374, 1.517, 10.106], [5.652, 6.17, 12.503], [1.484, -0.094, 12.609], [8.254, 8.628, 10.062], [4.159, 5.885, 7.682], [8.142, 3.76, 7.56], [2.794, 3.078, 8.93], [1.258, 4.229, 13.815], [1.809, 5.021, 11.069], [7.485, 3.051, 15.367], [8.94, 2.442, 6.96], [2.239, 0.499, 6.245], [9.228, 8.556, 6.902], [8.087, 7.658, 6.133], [5.133, 6.892, 8.525], [8.111, 5.044, 6.535], [3.501, 2.99, 6.096], [4.367, 2.756, 9.13], [4.866, 2.257, 6.586], [1.12, 0.697, 13.972], [2.849, 6.98, 5.739], [8.505, 4.768, 11.616], [3.508, 9.333, 8.42], [3.264, 0.193, 7.526], [6.653, 6.576, 8.077], [2.259, 8.384, 7.957], [8.515, 6.282, 13.9], [2.309, 6.466, 11.438], [2.573, 4.398, 9.792], [4.159, 9.919, 11.348], [0.204, 7.961, 6.445], [1.577, 3.061, 14.907], [7.233, 2.196, 10.931], [6.903, 7.812, 10.522], [4.722, 8.512, 11.934], [1.685, 5.604, 14.484], [8.663, 4.085, 9.071], [6.726, 0.857, 10.251], [3.293, 9.571, 9.985], [10.128, 2.753, 10.796], [5.612, 7.228, 11.324], [1.813, 1.913, 9.462], [10.176, 4.164, 13.51], [9.102, 10.183, 6.65], [2.8, 1.732, 5.314], [9.939, 0.973, 8.879], [10.321, 7.394, 24.18], [5.008, 9.671, 20.885], [6.76, 7.12, 18.89], [6.82, 2.146, 24.182], [4.954, 2.186, 20.392], [1.574, 3.44, 24.554], [3.321, 0.671, 22.792], [4.105, 7.408, 19.295], [10.319, 8.646, 22.596], [3.321, 2.145, 24.18], [5.646, 0.516, 19.485], [0.144, 7.163, 19.108], [5.144, 0.735, 17.675], [7.718, 8.404, 17.387], [8.571, 1.001, 24.606], [3.321, 5.922, 22.794], [6.822, 5.921, 22.794], [8.569, 8.69, 24.554], [8.571, 4.809, 23.081], [8.527, -0.246, 17.23], [10.322, 5.924, 22.79], [1.57, 0.999, 24.604], [1.542, 0.381, 18.956], [6.474, 4.216, 18.672], [10.22, 1.875, 19.341], [10.311, 3.634, 20.43], [3.321, 7.395, 24.181], [5.07, 0.999, 24.606], [2.962, 9.549, 18.541], [8.468, 9.916, 20.975], [10.32, 0.672, 22.794], [2.386, 2.187, 19.188], [9.276, 7.207, 17.342], [5.071, 6.249, 24.606], [5.15, 5.784, 18.772], [6.82, 8.645, 22.598], [10.32, 3.396, 22.6], [7.063, 9.54, 19.042], [7.373, 8.213, 20.596], [8.885, 0.272, 19.176], [6.822, 7.394, 24.181], [1.582, 4.338, 21.0], [8.829, 3.316, 16.213], [5.067, 3.44, 24.555], [8.567, 3.441, 24.556], [1.578, 7.389, 20.4], [6.821, 0.672, 22.794], [1.526, 7.112, 17.5], [8.573, 6.249, 24.606], [5.071, 10.059, 23.081], [9.02, 7.324, 20.28], [3.559, 8.628, 15.558], [3.32, 3.395, 22.596], [3.33, 3.489, 20.384], [6.691, 3.4, 20.446], [1.57, 10.06, 23.079], [5.102, 4.77, 20.896], [5.07, 4.81, 23.082], [5.07, 8.689, 24.554], [8.569, 10.06, 23.081], [6.82, 3.394, 22.598], [1.863, -0.242, 20.835], [3.085, 8.628, 20.519], [1.569, 8.69, 24.552], [3.566, 4.495, 18.714], [8.502, 4.282, 20.925], [3.321, 8.644, 22.597], [10.321, 2.145, 24.182], [3.293, 7.842, 17.32], [1.57, 4.81, 23.082], [1.57, 6.249, 24.606], [7.374, 1.649, 19.665], [6.227, 6.065, 14.992], [5.371, -0.157, 15.457], [0.486, 3.494, 17.174], [4.613, 6.289, 16.918], [9.5, 0.572, 15.431], [10.416, 5.025, 19.009], [4.333, 2.873, 17.05], [6.065, 4.058, 11.613], [9.797, 7.898, 13.327], [2.959, 7.395, 13.626], [7.309, 1.464, 14.974], [8.273, 5.141, 17.711], [0.109, 6.661, 15.672], [6.148, 3.752, 15.883], [-0.004, 9.532, 18.915], [0.997, 8.002, 10.282], [1.29, 1.154, 16.655], [6.69, 8.286, 15.806], [0.262, 5.221, 10.449], [7.615, 3.855, 13.862], [7.66, 1.482, 12.9]]}, "run_times": ["melt and quench of 2 cells with the learned potential PET-MAD, 64 runs (165 atoms): 2,866 to 7,043 s each on 4 vCPUs (AMD EPYC, Intel Xeon).", "r²SCAN relaxation, 124 runs (165 atoms): 115 to 1,288 s each on 16 vCPUs (AMD EPYC, Intel Xeon).", "HSE06 single point, 4 runs (165 atoms): 513 to 999 s each on 16 vCPUs (AMD EPYC, Intel Xeon)."]}